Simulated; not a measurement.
{"formula": "C10H15Br2N3Zn", "space_group": "P-1", "property": "relaxed structure and formation energy", "method": {"name": "r²SCAN+rVV10", "program": "dft", "known_error": "On molecular and organic crystals with hydrogen in our tests, none with a Hubbard U, it put 14 formation energies 0.1 eV per atom below their measured enthalpies, and made volumes 5% too small, on average. Its competing phases and elements may have used any of our builds. Put on one zero, their energies agreed within 0.13 meV per atom in nine of ten, but about one magnetic run in fifty ended in another state."}, "notes": ["The hull is built from a list of measured and predicted phases of these elements, in the same method. Most of those were relaxed by a learned potential and then loosely by DFT, which in a few left the potential's cell as it was.", "The formation energy leaves out zero-point energy, which matters with so much hydrogen, and in our tests those of compounds rich in N–H bonds lay 0.06 to 0.19 eV per atom below their measured enthalpies.", "The cohesive energy is relative to free atoms, and not to free molecules.", "An organic compound can lie far above the hull and still keep, since its bonds change only over high barriers.", "The groups are judged by their atoms' distances, and leave out bonds to metals.", "A label such as N1 counts that element's sites, in the structure's order.", "The formation energy is relative to N₂ molecules, H₂ molecules, hcp Zn, graphite and solid Br₂.", "Our list of phases has no other structure of this formula, so none was compared.", "In a crystal of molecules, the gap in r²SCAN+rVV10 was typically 35 to 45% narrower than by G₀W₀ in our tests."], "values": {"formation_energy_eV_per_atom": -0.186, "energy_above_hull_meV_per_atom": 160, "cohesive_energy_eV_per_atom": 4.42, "band_gap_eV": 2.53, "gap_is_direct": false, "least_direct_gap_eV": 2.57, "density_g_per_cm3": 2.04, "volume_Å3_per_atom": 10.59, "magnetic_order": "none", "covalent_groups_of_non_metals_per_formula_unit": {"C10H15N3": 1}, "dimensions_of_bonding": 0, "is_polar": false, "nearest_neighbours_Å": {"N–H": 1.02, "H–C": 1.08, "N–C": 1.27, "N–Zn": 2.07, "Zn–Br": 2.41}, "neighbours": {"N1": "1 H at 1.02 Å, 2 C at 1.47 Å (C–N–C 112°) and 1 Zn at 2.22 Å", "N2": "2 C at 1.27 and 1.44 Å (124° apart) and 1 Zn at 2.07 Å", "N3": "2 C at 1.33 and 1.34 Å (119° apart) and 1 Zn at 2.20 Å", "H1, H2, H4, H5, H6, H7, H8, H9, H10, H11, H12, H13, H14 and H15": "1 C at 1.08 to 1.10 Å", "H3": "1 N at 1.02 Å, facing 1 Br at 2.59 Å (N–H···Br 143°)", "Zn": "3 N (1 at 2.07, 1 at 2.20 and 1 at 2.22 Å) and 2 Br at 2.41 and 2.43 Å", "C1, C2 and C4": "2 H at 1.09 to 1.10 Å (108 to 109° apart), 1 N at 1.44 to 1.47 Å and 1 C at 1.52 Å (N–C–C 107 to 111°)", "C3 and C5": "1 H at 1.08 to 1.09 Å, 1 N at 1.27 to 1.33 Å and 1 C at 1.39 to 1.47 Å (N–C–C 118 to 122°)", "C6": "1 N at 1.34 Å and 2 C at 1.39 and 1.47 Å", "C7, C9 and C10": "1 H at 1.08 to 1.09 Å and 2 C at 1.39 Å (C–C–C 118 to 119°)", "C8": "3 H at 1.09 Å and 1 C at 1.52 Å", "Br1 and Br2": "1 Zn at 2.41 to 2.43 Å"}, "lowest_mixture_of_other_formulas": [{"formula": "C", "share_of_atoms": 0.274}, {"formula": "CH4", "space_group": "I-43m", "share_of_atoms": 0.242, "formation_energy_eV_per_atom": -0.258, "structure_is_from": "the Materials Project"}, {"formula": "Zn(NH3)2(NH2)Br", "space_group": "P2_1/c", "share_of_atoms": 0.21, "formation_energy_eV_per_atom": -0.527, "structure_is_from": "OQMD"}, {"formula": "Zn(NH3)2Br2", "space_group": "Pnma", "share_of_atoms": 0.177, "formation_energy_eV_per_atom": -0.655, "structure_is_by_analogy": true}, {"formula": "NH4Br", "space_group": "P-43m", "share_of_atoms": 0.097, "formation_energy_eV_per_atom": -0.6, "structure_is_from": "the Materials Project"}], "energy_above_that_mixture_meV_per_atom": 160}, "structure": {"cell": {"a": 8.347, "b": 8.317, "c": 11.05, "alpha": 112.17, "beta": 95.7, "gamma": 107.7}, "sites": [["N", "2i", 0.1229, 0.1625, 0.3718], ["N", "2i", 0.2025, 0.0046, 0.7868], ["N", "2i", 0.2172, 0.313, 0.9843], ["H", "2i", 0.0689, 0.303, 0.2604], ["H", "2i", 0.0782, 0.4177, 0.4342], ["H", "2i", 0.0901, 0.1447, 0.454], ["H", "2i", 0.0998, 0.495, 0.077], ["H", "2i", 0.1904, 0.8316, 0.5897], ["H", "2i", 0.23, 0.7421, 0.7085], ["H", "2i", 0.3519, 0.3957, 0.4882], ["H", "2i", 0.3497, 0.2696, 0.3178], ["H", "2i", 0.3479, 0.6973, 0.275], ["H", "2i", 0.3557, 0.1139, 0.529], ["H", "2i", 0.374, 0.0079, 0.3616], ["H", "2i", 0.385, 0.6693, 0.9027], ["H", "2i", 0.3843, 0.3844, 0.7149], ["H", "2i", 0.4444, 0.0364, 0.8843], ["H", "2i", 0.4588, 0.782, 0.5193], ["Zn", "2i", 0.01, 0.1154, 0.8012], ["C", "2i", 0.0357, 0.2807, 0.3476], ["C", "2i", 0.1594, 0.8196, 0.6809], ["C", "2i", 0.2164, 0.4639, 0.0844], ["C", "2i", 0.3125, 0.2545, 0.4062], ["C", "2i", 0.3403, 0.0895, 0.8807], ["C", "2i", 0.357, 0.2658, 0.991], ["C", "2i", 0.3564, 0.5766, 0.196], ["C", "2i", 0.401, 0.1417, 0.4467], ["C", "2i", 0.5021, 0.5301, 0.2018], ["C", "2i", 0.5031, 0.3712, 0.0974], ["Br", "2i", 0.0248, 0.3121, 0.683], ["Br", "2i", 0.2104, 0.8929, 0.0731]], "relaxed_in": "r²SCAN+rVV10", "before_relaxation": {"source": "a measured one from the Crystallography Open Database", "space_group": "P-1", "cell": {"a": 8.446, "b": 8.561, "c": 11.258, "alpha": 111.79, "beta": 96.4, "gamma": 106.34}, "sites": [["N", "2i", 0.117, 0.1579, 0.3669], ["N", "2i", 0.2015, 0.0072, 0.7924], ["N", "2i", 0.2138, 0.3074, 0.9831], ["H", "2i", 0.0523, 0.2915, 0.2665], ["H", "2i", 0.0579, 0.3825, 0.4173], ["H", "2i", 0.0912, 0.1451, 0.4399], ["H", "2i", 0.1188, 0.487, 0.0785], ["H", "2i", 0.195, 0.8383, 0.61], ["H", "2i", 0.2269, 0.7654, 0.7166], ["H", "2i", 0.3363, 0.3675, 0.4688], ["H", "2i", 0.3391, 0.2559, 0.3231], ["H", "2i", 0.3509, 0.6655, 0.2533], ["H", "2i", 0.3575, 0.131, 0.5207], ["H", "2i", 0.371, 0.0285, 0.3765], ["H", "2i", 0.408, 0.6721, 0.9069], ["H", "2i", 0.409, 0.4123, 0.7372], ["H", "2i", 0.4241, 0.0448, 0.8796], ["H", "2i", 0.4844, 0.7905, 0.5276], ["Zn", "2i", 0.0061, 0.1141, 0.8017], ["C", "2i", 0.0246, 0.2682, 0.341], ["C", "2i", 0.1638, 0.8292, 0.6882], ["C", "2i", 0.2152, 0.4551, 0.0812], ["C", "2i", 0.3044, 0.2468, 0.4002], ["C", "2i", 0.3362, 0.0905, 0.8815], ["C", "2i", 0.3534, 0.261, 0.989], ["C", "2i", 0.354, 0.5627, 0.1867], ["C", "2i", 0.3953, 0.1447, 0.4467], ["C", "2i", 0.4962, 0.5167, 0.1924], ["C", "2i", 0.4969, 0.3623, 0.0916], ["Br", "2i", 0.0224, 0.2995, 0.6814], ["Br", "2i", 0.2085, 0.892, 0.0757]]}}, "measured": ["Measured at an unlisted temperature: a = 8.446 Å, b = 8.561 Å, c = 11.258 Å, α = 111.79°, β = 96.40° and γ = 106.34° (Peng et al., Zeitschrift für Kristallographie - New Crystal Structures 222, 425, 2007; COD 8102195). The relaxed volume is 6.7% smaller. In the measured cell, the relaxed fractional coordinates put every atom but H within 0.12 Å of its measured place, and every H within 0.31 Å. A measured place of H is often rough, above all where it was found with X-rays, which hardly see H and put it too near the atom that it is bonded to."], "notes_on_the_results": {"notes": ["DFT reaches this structure both by itself and after a learned potential has taken the relaxation's first steps. No distortion of lower symmetry was looked for, except any that an order of spins or orbitals brings, so the crystal may be unstable against one.", "Its volume ends 7% smaller than in the measured structure from which it began. The calculation leaves out thermal and zero-point expansion.", "The strongest bonds, judged by their lengths, form separate ZnC₁₀N₃H₁₅Br₂ groups, and the shortest contact between those is H–H at 2.30 Å. Between atoms other than H it is C–Br at 3.22 Å.", "No moments survive from a start with parallel spins.", "The band gap is indirect, from a point near k = (−0.12, 0.27, 0.31) to the zone-boundary point k = (0, 0.5, 0). At their nearest, the two edges' k-points lie 0.24 Å⁻¹ apart. The least direct gap lies at a point near k = (−0.06, 0.42, 0.13). Here k is in the reciprocal axes of the conventional cell."]}, "run_times": {"relaxation_and_ground_state": ["The learned potential PET-MAD, first guess at the structure, which DFT may not use (62 atoms): 48 s on 4 vCPUs (AMD EPYC).", "r²SCAN+rVV10 single point, 2 runs (62 atoms, spin-polarised): 31 s (18 k-points) and 32 s (12 k-points) on 16 vCPUs (Intel Xeon).", "r²SCAN+rVV10 relaxation, 4 runs (62 atoms): from 6 s (18 k-points, 2 steps) to 90 s (12 k-points, 14 steps) on 16 vCPUs, summing to 2.4 min.", "r²SCAN+rVV10 single point with band energies, 3 runs (62 atoms, 18 k-points): from 10 s (bands at 47 k-points) to 23 s (bands at 45 k-points) on 16 vCPUs, summing to 46 s.", "Together these used 71 vCPU-minutes."]}}